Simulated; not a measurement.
{"series": "added Br (2 for each (1×1) cell), on bare (110) faces of the class: compound semiconductor", "what_changes": "the material, and with it the slab's cell and thickness", "about": "These values are gathered from the members' own records, and the series may have further members that aren't given here. A pair of members is compared in the methods that have both. The methods disagree on it if two put it in opposite orders, each by more than any stated margin, and it's otherwise too close to tell if one is within that margin. Signs are counted likewise. A percentage is null where the mean size is within the margin. Agreement between methods doesn't show that they're right.", "quantities": [{"quantity": "the mean energy of 1/2 Br₂(g) → Br(surface), in eV", "methods_and_checks": ["r²SCAN+rVV10, on the lowest structures that a search on learned potentials and DFT's relaxations found. A mean or a change counts from the starting surface. RPBE, rev-vdW-DF2 and HSE06 are single points on the r²SCAN+rVV10 structures and lattice, and of those only rev-vdW-DF2 has dispersion. The cell keeps the untreated lattice, so a modified layer can be strained. Energies have no zero-point, thermal or spin–orbit terms, and none is a barrier. Against measurements, r²SCAN+rVV10 overbound atoms on metals by a mean 12% of their bonds (28% for halogens), where RPBE erred by 5%, and its shifts of levels were off by 38%. Both missed our marks. No binding energy was checked on a semiconductor."], "members": [{"member": "bare GaAs(110), at 8.9 per nm²", "note": "Back bonds broken in the cell: 14. Added atoms that lie beneath a neighbour: 2. Atoms other than H, N, O, S and halogens that lie over 1.2 Å from the starting places that they best match: 4 As (up to 8.0 Å; 4 lifted by over 1.5 Å, and at most 5.6) and 2 Ga (up to 7.2 Å; 2 lifted by over 1.5 Å, and at most 4.1). New bonds among the surface's own atoms: 5 As–As and 3 As–Ga.", "r²SCAN+rVV10": -1.53, "RPBE": -1.12, "rev-vdW-DF2": -1.4, "HSE06": -1.31}, {"member": "bare InP(110), at 8.2 per nm²", "note": "Back bonds broken in the cell: 14. Added atoms that lie beneath a neighbour: 2. Atoms other than H, N, O, S and halogens that lie over 1.2 Å from the starting places that they best match: 4 In (up to 6.1 Å; 2 lifted by over 1.5 Å, and at most 4.5) and 4 P (up to 6.9 Å; 1 lifted by over 1.5 Å, and at most 2.7). With so many moved, another matching of the atoms could give far fewer broken and new bonds. New bonds among the surface's own atoms: 6 P–P and 3 In–P.", "r²SCAN+rVV10": -1.62, "RPBE": -1.16, "rev-vdW-DF2": -1.45, "HSE06": -1.38}], "agreement": {"margin": 0.03, "all methods": {"on_each_member's_sign": {"agree": 2, "disagree": 0}, "on_each_pair's_order": {"agree": 1, "disagree": 0}}, "RPBE against r²SCAN+rVV10": {"on_each_member's_sign": {"agree": 2, "disagree": 0}, "on_each_pair's_order": {"agree": 1, "disagree": 0}, "mean_difference": 0.435, "mean_absolute_difference_as_percent_of_the_mean_size": 27.6, "mean_absolute_difference_in_changes_between_members_as_percent_of_their_mean_size": 55.6}, "rev-vdW-DF2 against r²SCAN+rVV10": {"on_each_member's_sign": {"agree": 2, "disagree": 0}, "on_each_pair's_order": {"agree": 1, "disagree": 0}, "mean_difference": 0.15, "mean_absolute_difference_as_percent_of_the_mean_size": 9.5, "mean_absolute_difference_in_changes_between_members_as_percent_of_their_mean_size": 44.4}, "HSE06 against r²SCAN+rVV10": {"on_each_member's_sign": {"agree": 2, "disagree": 0}, "on_each_pair's_order": {"agree": 1, "disagree": 0}, "mean_difference": 0.23, "mean_absolute_difference_as_percent_of_the_mean_size": 14.6, "mean_absolute_difference_in_changes_between_members_as_percent_of_their_mean_size": 22.2}}}, {"quantity": "the rise of the vacuum level over the slab's inside, in eV", "methods_and_checks": ["r²SCAN+rVV10, on the lowest structures that a search on learned potentials and DFT's relaxations found. A mean or a change counts from the starting surface. RPBE, rev-vdW-DF2 and HSE06 are single points on the r²SCAN+rVV10 structures and lattice, and of those only rev-vdW-DF2 has dispersion. The cell keeps the untreated lattice, so a modified layer can be strained. Energies have no zero-point, thermal or spin–orbit terms, and none is a barrier. Against measurements, r²SCAN+rVV10 overbound atoms on metals by a mean 12% of their bonds (28% for halogens), where RPBE erred by 5%, and its shifts of levels were off by 38%. Both missed our marks. No binding energy was checked on a semiconductor. A rebuilt layer's shift of levels depends on the structure that its search ended in, which all the methods share. In 76 such layers a second search moved it by a mean 22% (0.24 eV) in r²SCAN+rVV10, and by up to 2 eV, with a change of sign. It moved 78 plain overlayers' shifts by a mean 4%, and seven of those by 0.05 to 0.5 eV."], "members": [{"member": "bare GaAs(110), at 8.9 per nm²", "r²SCAN+rVV10": 0.15, "RPBE": 0.2, "rev-vdW-DF2": 0.18, "HSE06": 0.2}, {"member": "bare InP(110), at 8.2 per nm²", "r²SCAN+rVV10": 1.74, "RPBE": 1.7, "rev-vdW-DF2": 1.64, "HSE06": 1.84}], "agreement": {"margin": 0.03, "all methods": {"on_each_member's_sign": {"agree": 2, "disagree": 0}, "on_each_pair's_order": {"agree": 1, "disagree": 0}}, "RPBE against r²SCAN+rVV10": {"on_each_member's_sign": {"agree": 2, "disagree": 0}, "on_each_pair's_order": {"agree": 1, "disagree": 0}, "mean_difference": 0.005, "mean_absolute_difference_as_percent_of_the_mean_size": 4.8, "mean_absolute_difference_in_changes_between_members_as_percent_of_their_mean_size": 5.7}, "rev-vdW-DF2 against r²SCAN+rVV10": {"on_each_member's_sign": {"agree": 2, "disagree": 0}, "on_each_pair's_order": {"agree": 1, "disagree": 0}, "mean_difference": -0.035, "mean_absolute_difference_as_percent_of_the_mean_size": 6.9, "mean_absolute_difference_in_changes_between_members_as_percent_of_their_mean_size": 8.2}, "HSE06 against r²SCAN+rVV10": {"on_each_member's_sign": {"agree": 2, "disagree": 0}, "on_each_pair's_order": {"agree": 1, "disagree": 0}, "mean_difference": 0.075, "mean_absolute_difference_as_percent_of_the_mean_size": 7.9, "mean_absolute_difference_in_changes_between_members_as_percent_of_their_mean_size": 3.1}}}]}